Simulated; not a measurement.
{"formula": "V3Zn3N", "space_group": "Fd-3m", "property": "electric field gradients and quadrupole couplings", "method": {"name": "r²SCAN", "program": "dft", "known_error": "In our tests on 74 crystals, 83 quadrupole couplings of various elements lay typically 10% from the measured ones, and within 25% four times in five, though small ones can be far off."}, "notes": ["The gradients are for atoms at rest. Vzz is the tensor's principal value of largest size. A coupling is the size of eQVzz/h, for the isotope's tabulated quadrupole moment Q (Stone, IAEA, INDC(NDS)-0833, 2021). A site's number counts its element's sites in the structure's order."], "caution": "Some of these results are doubtful; see the notes after them.", "values": {"sites": {"V": {"Vzz_1e21_V_per_m2": -2.45, "asymmetry": 0.49, "Vzz_axis": "along ⟨110⟩", "isotope": "51V", "quadrupole_coupling_size_MHz": 3.08, "highest_NQR_line_MHz": 0.644}, "Zn1": {"Vzz_1e21_V_per_m2": -0.24, "asymmetry": 0.0, "isotope": "67Zn", "quadrupole_coupling_size_MHz": 0.699, "highest_NQR_line_MHz": 0.21}, "Zn2": {"Vzz_1e21_V_per_m2": -0.94, "asymmetry": 0.0, "isotope": "67Zn", "quadrupole_coupling_size_MHz": 2.77, "highest_NQR_line_MHz": 0.83}, "N": {"Vzz_1e21_V_per_m2": -0.08, "asymmetry": 0.0, "isotope": "14N", "quadrupole_coupling_size_MHz": 0.04, "highest_NQR_line_MHz": 0.03}}}, "structure": {"origin_choice": 2, "cell": {"a": 11.007}, "sites": [["V", "48f", 0.4484, 0.125, 0.125], ["Zn", "16c", 0, 0, 0], ["Zn", "32e", 0.2101, 0.2101, 0.2101], ["N", "16d", 0.5, 0.5, 0.5]], "relaxed_in": "r²SCAN", "starting_structure": "a calculated one from the Alexandria database"}, "ground_state": {"method": "r²SCAN", "program": "dft", "energy_above_hull_meV_per_atom": 48, "magnetic_order": "none"}, "notes_on_the_results": {"notes": ["By Löwdin's projections, V's d orbitals hold 4.06 electrons, and dxy + dx²−y² − (dxz + dyz)/2 − dz² is +0.25, with z along the axis of Vzz. These counts move charge from anions to cations, so they compare only between sites with like neighbours, and to about 0.03 electron. A positive imbalance makes Vzz more positive, but uneven p orbitals, which aren't counted, often outweigh it.", "At Zn1, Zn2 and N, a coarser mesh of k-points may change the gradient by up to a quarter, or by 0.04 × 10²¹ V/m² where it is small."]}, "run_times": {"this_property": ["r²SCAN single point with electric field gradients (28 atoms, 7×7×7 k-mesh): 12 s on 16 vCPUs (Intel Xeon).", "r²SCAN single point with electric field gradients (28 atoms, 6×6×6 k-mesh): 61 s on 4 vCPUs (Intel Xeon).", "r²SCAN single point (28 atoms, 7×7×7 k-mesh): 26 s on 16 vCPUs (Intel Xeon).", "Together these used 14 vCPU-minutes."]}}